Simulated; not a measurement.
{"formula": "ScTi3Co2", "space_group": "Pmc2_1", "property": "magnetic ordering temperature, exchange couplings and magnons", "method": {"name": "r²SCAN linear response, with a classical Monte Carlo", "program": "The DFT code and UppASD 6.0.2"}, "notes": ["The spins are turned slightly, with all the electrons free to relax, and the energy is mapped on E = −Σ J e·e over pairs of unit vectors, so a positive J favours parallel spins.", "The Curie–Weiss temperature is much rougher than an ordering temperature, and can have the wrong sign where couplings compete.", "A coupling's neighbours are the number of such pairs that an atom of its first site has, on average.", "An element's sites are numbered as they come in the structure.", "The remaining notes are on the crystal's structure and ground state.", "r²SCAN puts the magnetic metals Cr, Fe and Co too low in energy beside many of their compounds, so one that has been made can seem unstable, most of all where that element is among its competing phases.", "r²SCAN can give a metal moments that are too large, or that the real one lacks, and can choose the wrong order."], "caution": "Some of these results are doubtful; see the notes after them.", "values": {"neel_temperature_K": 147, "mean_field_temperature_K": 239, "curie_weiss_temperature_K": 117, "model_keeps_the_order": true, "magnon_bandwidth_meV": 341, "fastest_magnon_speed_km_per_s": 61, "mean_spins_with_what_they_induce_μB": {"Co1": 0.76, "Co2": 0.47}, "chief_couplings": [{"pair": "Co1–Co1", "distance_Å": 3.05, "neighbours": 2, "spins": "parallel", "J_meV": 16.5}, {"pair": "Co1–Co1", "distance_Å": 4.06, "neighbours": 2, "spins": "opposed", "J_meV": -0.8}, {"pair": "Co1–Co1", "distance_Å": 6.1, "neighbours": 2, "spins": "parallel", "J_meV": 6.1}, {"pair": "Co1–Co1", "distance_Å": 9.16, "neighbours": 2, "spins": "parallel", "J_meV": 1.5}, {"pair": "Co2–Co2", "distance_Å": 3.05, "neighbours": 2, "spins": "parallel", "J_meV": 16.2}, {"pair": "Co2–Co2", "distance_Å": 4.02, "neighbours": 2, "spins": "opposed", "J_meV": 1.1}, {"pair": "Co2–Co2", "distance_Å": 6.1, "neighbours": 2, "spins": "parallel", "J_meV": 3.4}, {"pair": "Co1–Co2", "distance_Å": 4.3, "neighbours": 2, "spins": "opposed", "J_meV": -1.3}, {"pair": "Co1–Co2", "distance_Å": 4.41, "neighbours": 2, "spins": "opposed", "J_meV": -2.5}]}, "structure": {"cell": {"a": 3.052, "b": 8.147, "c": 7.587}, "sites": [["Sc", "2a", 0, 0.0903, 0], ["Ti", "2a", 0, 0.295, 0.3663], ["Ti", "2b", 0.5, 0.202, 0.6651], ["Ti", "2b", 0.5, 0.4491, 0.0414], ["Co", "2a", 0, 0.4117, 0.7597], ["Co", "2b", 0.5, 0.0815, 0.2833]], "relaxed_in": "r²SCAN", "starting_structure": "a calculated one from the Alexandria database"}, "ground_state": {"method": "r²SCAN", "program": "dft", "energy_above_hull_meV_per_atom": 140, "magnetic_order": "antiferromagnetic", "kind_of_order_is_decided_in_this_method": null}, "notes_on_the_results": {"notes": ["In this calculation it is a metal. The spins of Co1 are given the atoms' own moments, by Hirshfeld's partitioning, since the DFT code's figure for the moment that turns with each is much smaller, or of the other sign. The magnons depend on that choice, and are rough.", "All of one atom's couplings add up to: Co1 +67.3, Co2 +52.5 meV. In such a sum each counts as positive where it favours this order. The model fades them out between 12 and 24 Å, and each sum is of the faded ones, though the chief couplings are given whole. In the model, parallel spins lie 16 meV per spin above this order, with the structure held.", "This order isn't quite stable in the model, but cooling it in UppASD finds nothing that is lower by a thousandth of its energy.", "In one direction its order has next to no stiffness, since its layers or chains are hardly coupled or since couplings cancel, and a lone layer or chain of such spins never quite orders. So the Monte Carlo's figure is only an estimate: the temperature at which the order spreads across the finite sample that was simulated, or across one of its layers. Whether and where the real crystal orders would depend on its anisotropy and on quantum fluctuations, which are left out.", "The magnons are from linear spin-wave theory without anisotropy. The long waves' speed in the slowest direction couldn't be settled. The higher magnons would be broadened by the electrons' spin flips. The model holds these small moments at a fixed size, so its magnons may be far off.", "The response is on a k-mesh of 500 points, with a smearing of 0.1 eV.", "Moments this small change their size as they turn, which the model leaves out, so the temperatures may be wrong by a factor of two or more.", "A metal's distant couplings converge slowly. In our test on 142 metals of up to 16 atoms, by the force theorem, a k-mesh 1.5 times as fine, with the couplings faded out by 36 Å, changed the mean-field temperature by a median 1%. It changed those stiffnesses and magnon speeds that we would give as values by a median 3%, and one in ten by over 14%, and it reversed the order's stability against small turns in 9 of the metals.", "The remaining notes are on the crystal's structure and ground state.", "Whether the kind of order is decided isn't given, since it didn't pass our checks."]}, "run_times": {"this_property": ["r²SCAN single point (12 atoms, 84 k-points, spin-polarised, light settings): 45 s on 4 vCPUs (Intel Xeon).", "r²SCAN single point with exchange couplings (12 atoms, 500 k-points, spin-polarised): 49 min on 60 vCPUs (Intel Xeon).", "UppASD, classical Heisenberg Monte Carlo temperature scan with the model's ground state and spin waves (4 spins and 2,444 couplings per cell, supercells of some thousands of spins): 7.8 min on 2 vCPUs (AMD EPYC).", "Together these used 50 vCPU-hours."]}}